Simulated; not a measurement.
{"formula": "Ag2BeSiTe4", "space_group": "I-4", "property": "lattice thermal conductivity", "of": {"temperature_K": 300}, "method": {"name": "the phonons' Boltzmann equation with three-phonon, four-phonon and isotope scattering, and wave-like tunnelling between branches, on forces from r²SCAN+rVV10", "program": "The DFT code, phono3py 4.13 and FourPhonon 1.3, with our own scripts for the force constants", "known_error": "In our test of r²SCAN near 300 K on 44 crystals that are bonded in three dimensions, it lay typically 13% above single crystals' measured values and 50% above polycrystals', and one in ten was off by a factor of 2."}, "notes": ["The crystal is taken as perfectly ordered, and any mixing of its elements on one kind of site, as in a solid solution, would usually lower the conductivity, and greatly if their masses differ widely.", "The conductivity is a mean over directions, for the perfect lattice as it is at 0 K, whether or not that survives to this temperature.", "The force constants were fitted to the forces in 178 randomly displaced supercells, with Born charges found by perturbation theory with r²SCAN.", "The strongest bonds set the cubic forces' share, which says little of a loosely held atom.", "The carriers' medians are weighted by the heat that each mode carries, and that of the free path needn't be the product of the other two. These medians follow whichever modes still carry the heat, so more scattering can raise them.", "Branches are counted from the lowest at each wavevector.", "The phonons' mesh has 1,210 wavevectors, and a listed mode's share of the heat is that of all its equivalent wavevectors together. The modes nearest Γ also stand for the longer waves that the mesh misses, so their shares, and those of the lowest frequencies, depend on the mesh. The four-phonon rates are sampled at random, so the lifetime and share of a mode that is scattered mostly that way can be far off.", "Tunnelling between branches is in the conductivity, and is left out of the shares of the heat and of the medians. Tunnelling isn't calculated again for any figure in grains, with one isotope or without four-phonon scattering.", "The grains' walls are taken to scatter every phonon.", "Wavevectors q are in the reciprocal axes of the conventional cell.", "The values leave out spin–orbit coupling.", "The remaining notes are on the crystal's structure and ground state.", "r²SCAN+rVV10 puts Cu's and Ag's filled d levels too high, so such a compound's gap is typically 0.6 to 1.1 eV too narrow, and can close.", "With spin–orbit coupling a gap in r²SCAN+rVV10 is usually too narrow, so it needn't be nearer the real one than the gap without."], "values": {"conductivity_W_per_m_K": 1.5, "conductivity_by_axis_W_per_m_K": {"a": 1.6, "b": 1.6, "c": 1.3}, "isotopically_pure_conductivity_W_per_m_K": 1.5, "conductivity_in_100_nm_grains_W_per_m_K": 0.99, "lattice_thermal_diffusivity_mm2_per_s": 1.1, "isochoric_heat_capacity_MJ_per_m3_K": 1.39, "heat_carriers": {"median_free_path_nm": 40, "median_speed_km_per_s": 1.6, "median_lifetime_ps": 20, "percent_of_heat_capacity_that_carries_half_the_heat": 0.66}, "frequency_below_which_heat_is_carried_cm-1": {"50%": 25, "90%": 78}, "percent_of_heat_by_frequency_cm-1": {"0 to 20": 39, "20 to 40": 30, "40 to 60": 18, "60 to 80": 3, "80 to 100": 4, "100 to 120": 2, "over 120": 4}, "percent_of_heat_by_branch": {"1": 28, "2": 23, "3": 16, "4": 5, "5": 13, "6": 3, "7 to 24": 12}, "modes_that_carry_the_most_heat": [{"branch": 2, "at": "q = (1/11, 0, 0)", "equivalent_wavevectors": 4, "frequency_cm-1": 11, "speed_km_per_s": 2.1, "lifetime_ps": 180, "percent_of_heat": 5.8}, {"branch": 3, "at": "q = (0, 0, 1/5)", "equivalent_wavevectors": 2, "frequency_cm-1": 19, "speed_km_per_s": 3.1, "lifetime_ps": 120, "percent_of_heat": 5.4}, {"branch": 3, "at": "q = (1/11, 0, 0)", "equivalent_wavevectors": 4, "frequency_cm-1": 17, "speed_km_per_s": 3.5, "lifetime_ps": 55, "percent_of_heat": 5.1}, {"branch": 1, "at": "q = (1/11, 0, 1/5)", "equivalent_wavevectors": 8, "frequency_cm-1": 11, "speed_km_per_s": 1.4, "lifetime_ps": 150, "percent_of_heat": 4.2}, {"branch": 1, "at": "q = (1/11, 0, 0)", "equivalent_wavevectors": 4, "frequency_cm-1": 9, "speed_km_per_s": 1.9, "lifetime_ps": 98, "percent_of_heat": 2.8}, {"branch": 1, "at": "q = (1/11, 1/11, 1/5)", "equivalent_wavevectors": 8, "frequency_cm-1": 14, "speed_km_per_s": 1.4, "lifetime_ps": 93, "percent_of_heat": 2.5}, {"branch": 2, "at": "q = (1/11, 0, 1/5)", "equivalent_wavevectors": 8, "frequency_cm-1": 16, "speed_km_per_s": 1.9, "lifetime_ps": 41, "percent_of_heat": 2.2}, {"branch": 1, "at": "q = (1/11, 1/11, 0)", "equivalent_wavevectors": 4, "frequency_cm-1": 11, "speed_km_per_s": 1.5, "lifetime_ps": 130, "percent_of_heat": 2.1}], "heat_capacity_weighted_anharmonic_linewidth_percent_of_frequency": 2.7, "cubic_forces_at_classical_thermal_displacements_percent_of_harmonic": 21, "four_phonon_percent_of_heat_carrying_phonons_scattering": 23, "tunnelling_percent_of_conductivity": 6}, "structure": {"cell": {"a": 6.231, "c": 11.378}, "sites": [["Ag", "2a", 0, 0, 0], ["Ag", "2c", 0, 0.5, 0.25], ["Be", "2b", 0, 0, 0.5], ["Si", "2d", 0, 0.5, 0.75], ["Te", "8g", 0.2119, 0.2455, 0.6205]], "relaxed_in": "r²SCAN+rVV10", "starting_structure": "a calculated one from the Alexandria database"}, "ground_state": {"method": "r²SCAN+rVV10", "program": "dft", "energy_above_hull_meV_per_atom": 4, "magnetic_order": "none"}, "notes_on_the_results": {"notes": ["The conductivity would be 32% higher without four-phonon scattering, and 1% lower in the relaxation-time approximation.", "Our own correction for the longest sound waves, which phono3py's mesh samples poorly, gives 14% of the conductivity.", "A separate calculation of its harmonic spectrum, by frozen waves, found no imaginary mode at its own wavevectors."]}, "run_times": {"this_property": ["Drawing of randomly displaced supercells: 2 s on 4 vCPUs (Intel Xeon).", "r²SCAN+rVV10 single point, 162 runs: from 8 s (24 atoms, 12 k-points) to 24 s (40 atoms, 16 k-points) on 16 vCPUs, summing to 30 min.", "r²SCAN+rVV10 single point, 20 runs (24 atoms, 9 k-points): 12 to 23 s each on 4 vCPUs, summing to 5.5 min.", "r²SCAN DFPT permittivity and Born charges with their ground state (8 atoms, 5×5×5 k-mesh, 5×5×5 k-mesh for the density and further k-points of its own for the field's response): 47 s on 16 vCPUs (AMD EPYC).", "phono3py and FourPhonon, phonon Boltzmann transport with three-phonon scattering and randomly sampled four-phonon processes, after a fit of force constants to given forces (8 atoms, 1,210 three-phonon q-points): 2.4 min on 16 vCPUs (Intel Xeon).", "Together these used 9.3 vCPU-hours."]}}